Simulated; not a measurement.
{"formula": "La2Pt3CuAs4", "space_group": "P-4m2", "property": "orbital make-up of the electronic states", "method": {"name": "r²SCAN, with Löwdin's projections of the states", "program": "our DFT code", "known_error": "In our tests on 61 crystals, our DFT code and VASP agreed within 0.05 eV on a centre and 1 point on a share nine times in ten, but another choice of orbitals often changes a share by 10 to 60% of itself, and typically moves a centre by 0.1 eV, or by 0.3 for an early metal's d and 0.7 for a metal's p."}, "notes": ["Our DFT code projects the states on free atoms' orbitals, made orthogonal by Löwdin's method, and our own script averages over energy, so counts and shares are approximate.", "A shell's centre is the mean energy of the middle 80% of its filled states, over all its element's atoms, and its marks are the means around their 10% and 90% points. Its count includes its share of the bonds, so a formally empty shell has one too.", "Energies are from the Fermi level, and states are counted down to −12 eV, or −17 for La 5d, As 4s and As 4p. A shell may have gaps between its marks, so its centre is a mean and needn't be a level. Weight in a distant band can pull a mark far out, and the centre too.", "Densities of states are of both spins, and are converged to about 5%, except beside narrow peaks and in dips. Those at the Fermi level are averaged over about 0.1 eV, so beside a steep edge they take in its tail.", "The rest of the states lies in shells that aren't named, such as most elements' outer s, or in no orbital, as between the atoms. Most metals' empty p shells aren't projected on, so their neighbours' counts and shares take in part of that weight.", "The d shell of La is wide enough to take in part of the neighbours' states, so its weight in the filled states and at the Fermi level can be too high.", "The f shell of La is empty in the free atom, so its count is mixed in from other states, and its weight in the filled states and at the Fermi level depends much on the projection.", "These states are calculated without spin–orbit coupling, which would split Pt 5d."], "structure": {"cell": {"a": 4.468, "c": 9.794}, "sites": [["La", "2g", 0, 0.5, 0.2483], ["Pt", "1a", 0, 0, 0], ["Pt", "2g", 0, 0.5, 0.6169], ["Cu", "1b", 0.5, 0.5, 0], ["As", "1c", 0.5, 0.5, 0.5], ["As", "1d", 0, 0, 0.5], ["As", "2g", 0, 0.5, 0.8724]], "relaxed_in": "r²SCAN", "starting_structure": "a calculated one from the Alexandria database"}, "values": {"filled_shells": {"La 5d": {"electrons_per_atom": 2.1, "centre_eV": -3.19, "lower_mark_eV": null, "upper_mark_eV": -0.7}, "La 4f": {"electrons_per_atom": 0.2, "centre_eV": -1.99, "lower_mark_eV": -5.2, "upper_mark_eV": -0.3}, "Pt 5d": {"electrons_per_atom": 8.8, "centre_eV": -4.08, "lower_mark_eV": -6.1, "upper_mark_eV": -1.8}, "Cu 3d": {"electrons_per_atom": 9.7, "centre_eV": -3.24, "lower_mark_eV": -4.2, "upper_mark_eV": -2.1}, "As 4s": {"electrons_per_atom": 1.6, "centre_eV": -11.81, "lower_mark_eV": -13.2, "upper_mark_eV": -4.7}, "As 4p": {"electrons_per_atom": 3.6, "centre_eV": -4.4, "lower_mark_eV": -6.9, "upper_mark_eV": -1.1}}, "states_at_the_fermi_level_per_eV_per_atom": 0.26, "mean_states_per_eV_per_atom_in_ranges_from_the_fermi_level": {"−1.5 to 0 eV": 0.45, "−0.3 to 0 eV": 0.27, "0 to 0.3 eV": 0.26, "0 to 1.5 eV": 0.39}, "shares_at_the_fermi_level_percent": {"As 4p": 32, "La 5d": 24, "Pt 5d": 23, "La 4f": 6, "As 4s": 4, "Cu 3d": 3, "the rest": 9}, "states_at_the_fermi_level_per_eV_per_atom_of_its_element": {"La 5d": 0.3, "La 4f": 0.078, "Pt 5d": 0.2, "Cu 3d": 0.088, "As 4s": 0.023, "As 4p": 0.2}}, "ground_state": {"method": "r²SCAN", "program": "our DFT code", "energy_above_hull_meV_per_atom": 85, "magnetic_order": "none"}, "notes_on_the_results": {"notes": ["Part of La 5d lies far down, among the s bands, which pull its lower mark down to −9.3 eV, so that isn't given as a value.", "Within 1.5 eV of the Fermi level the density of states, per eV and atom and averaged over about 0.1 eV, is highest (0.83) at the upper end of that range. Within 1.5 eV of the Fermi level it is lowest (0.24) at +0.75 eV."]}, "run_times": {"this_property": ["Our DFT code, r²SCAN single point with density of states (10 atoms, 256 k-points, 1,575-point k-mesh for the density of states): 39 s on 16 vCPUs (Intel Xeon)."]}}